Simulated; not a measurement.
{"series": "Wet etching by H₂O₂, as an oxidant, with 3 further water molecules: M(OH)₂(H₂O)–SbH₂", "what_changes": "the element M", "about": "These values are gathered from the members' own records, and the series may have further members that aren't given here. A pair of members is compared in the methods that have both. The methods disagree on it if two put it in opposite orders, each by more than any stated margin, and it's otherwise too close to tell if one is within that margin. Signs are counted likewise. A percentage is null where the mean size is within the margin. Agreement between methods doesn't show that they're right.", "quantities": [{"quantity": "the free-energy barrier at 25 °C, in kJ/mol, as the largest rise from the separate reactants, their complex or an intermediate", "methods_and_checks": ["Each cluster is a free molecule, whose name gives the bond that breaks after a dash, or as atoms 1 and 2 of its SMILES, and one step's rate isn't a film's etch rate. The functionals' values are def2-TZVPD single points by PySCF 2.15.1, in SMD water unless another continuum is named, on B3LYP-D4's structures, which a learned potential proposed, and with B3LYP-D4's vibrations. Any CCSD(T) is Psi4 1.11's DLPNO, with MP2's correction to the basis limit and ωB97M-V's solvation. The separate reactants are the cluster alone, and the etchant with its waters, each at 1 mol/L but for water, which is pure. Every method's barrier is along the path whose top is the lowest found by ωB97M-V, though it may start from a minimum beside that path, and every method's highest free energy is on that same path, which needn't be the lowest by the other methods. These calculations missed their check against measurements. ωB97M-V's barriers are 13 kJ/mol (17%) off on average for molecules in water, and order 49 of 53 clearly different pairs rightly, but its differences are about as far off as the measured ones are large. Against films' etch rates it's 27 kJ/mol (30%) off for Si, Ge and their compounds, and 44 (54%) too low for metals' oxides. It orders only 24 of 35 clear pairs of films rightly, and wrongly makes nitride faster than silica in dilute HF, and Ge slower than Si in H₂O₂.", "A metal starts with at most four neighbours here, fewer than it has in many solids, and so may react far more easily than its film. Its levels include its uptake of water, which is taken to be fast, so they aren't like for like with a nonmetal's. It can take up only the case's own few waters, which it shares with any second metal, so it may still have too few.", "In our oxidations by peroxides, ωB97M-V is on average 14 kJ/mol (about 12% of the barrier) above CCSD(T) at 100 highest saddles whose O–O is over 1.7 Å, by up to 49, but on average level with it at 292 shorter ones. So a barrier with a long O–O is probably too high, and its choice between two mechanisms with unlike O–O lengths is unreliable.", "The products' complex is the lowest oxidised form that was found, which may lie further steps beyond the last saddle."], "members": [{"member": "Al(OH)₂(H₂O)–SbH₂", "note": "Oxidation in several steps.", "ωB97M-V": 36.9, "PBE0-D3(BJ)": 33.7, "r²SCAN-D4": 22.5, "LC-ωPBE-D3(BJ)": 56.1, "ωB97M-V in C-PCM": 40.4}, {"member": "Ga(OH)₂(H₂O)–SbH₂", "note": "Oxidation in several steps. Its record lists a doubt.", "ωB97M-V": 106.3, "PBE0-D3(BJ)": 92.4, "LC-ωPBE-D3(BJ)": 128.8, "ωB97M-V in C-PCM": 117.3}, {"member": "In(OH)₂(H₂O)–SbH₂", "note": "Oxidation in several steps.", "ωB97M-V": 106.3, "PBE0-D3(BJ)": 102.7, "r²SCAN-D4": 59.4, "LC-ωPBE-D3(BJ)": 131.0, "ωB97M-V in C-PCM": 104.5}]}, {"quantity": "the path's highest free energy above the separate reactants at 25 °C, in kJ/mol", "methods_and_checks": ["Each cluster is a free molecule, whose name gives the bond that breaks after a dash, or as atoms 1 and 2 of its SMILES, and one step's rate isn't a film's etch rate. The functionals' values are def2-TZVPD single points by PySCF 2.15.1, in SMD water unless another continuum is named, on B3LYP-D4's structures, which a learned potential proposed, and with B3LYP-D4's vibrations. Any CCSD(T) is Psi4 1.11's DLPNO, with MP2's correction to the basis limit and ωB97M-V's solvation. The separate reactants are the cluster alone, and the etchant with its waters, each at 1 mol/L but for water, which is pure. Every method's barrier is along the path whose top is the lowest found by ωB97M-V, though it may start from a minimum beside that path, and every method's highest free energy is on that same path, which needn't be the lowest by the other methods. These calculations missed their check against measurements. ωB97M-V's barriers are 13 kJ/mol (17%) off on average for molecules in water, and order 49 of 53 clearly different pairs rightly, but its differences are about as far off as the measured ones are large. Against films' etch rates it's 27 kJ/mol (30%) off for Si, Ge and their compounds, and 44 (54%) too low for metals' oxides. It orders only 24 of 35 clear pairs of films rightly, and wrongly makes nitride faster than silica in dilute HF, and Ge slower than Si in H₂O₂.", "A metal starts with at most four neighbours here, fewer than it has in many solids, and so may react far more easily than its film. Its levels include its uptake of water, which is taken to be fast, so they aren't like for like with a nonmetal's. It can take up only the case's own few waters, which it shares with any second metal, so it may still have too few.", "In our oxidations by peroxides, ωB97M-V is on average 14 kJ/mol (about 12% of the barrier) above CCSD(T) at 100 highest saddles whose O–O is over 1.7 Å, by up to 49, but on average level with it at 292 shorter ones. So a barrier with a long O–O is probably too high, and its choice between two mechanisms with unlike O–O lengths is unreliable.", "The products' complex is the lowest oxidised form that was found, which may lie further steps beyond the last saddle."], "members": [{"member": "Al(OH)₂(H₂O)–SbH₂", "ωB97M-V": 35.6, "PBE0-D3(BJ)": 21.9, "r²SCAN-D4": 7.7, "LC-ωPBE-D3(BJ)": 54.1, "ωB97M-V in C-PCM": 27.0}, {"member": "Ga(OH)₂(H₂O)–SbH₂", "ωB97M-V": 106.3, "PBE0-D3(BJ)": 82.1, "LC-ωPBE-D3(BJ)": 128.8, "ωB97M-V in C-PCM": 104.7}, {"member": "In(OH)₂(H₂O)–SbH₂", "ωB97M-V": 100.6, "PBE0-D3(BJ)": 87.2, "r²SCAN-D4": 37.6, "LC-ωPBE-D3(BJ)": 127.0, "ωB97M-V in C-PCM": 81.8}]}, {"quantity": "the free energy of the whole reaction with the neutral reagent, between separate molecules with no explicit water at 25 °C, in kJ/mol", "methods_and_checks": ["Each cluster is a free molecule, whose name gives the bond that breaks after a dash, or as atoms 1 and 2 of its SMILES, and one step's rate isn't a film's etch rate. The functionals' values are def2-TZVPD single points by PySCF 2.15.1, in SMD water unless another continuum is named, on B3LYP-D4's structures, which a learned potential proposed, and with B3LYP-D4's vibrations. Any CCSD(T) is Psi4 1.11's DLPNO, with MP2's correction to the basis limit and ωB97M-V's solvation. The separate reactants are the cluster alone, and the etchant with its waters, each at 1 mol/L but for water, which is pure.", "Against eight measured equilibria, ωB97M-V's net reactions are 28 kJ/mol (109%) too favourable for the four in which HF replaces a borate's OH, and 6 (47%) off on average for the rest."], "members": [{"member": "Al(OH)₂(H₂O)–SbH₂", "note": "The form of [OH][Al]([OH])(<-[OH2])[O][SbH2] that is used has OH(Al) and OH(Al)(Sb) in place of the named form's O(Al)(Sb) and OH₂(Al), since none was found that is clearly lower by ωB97M-V.", "ωB97M-V": -433.0, "PBE0-D3(BJ)": -410.6, "r²SCAN-D4": -425.5, "LC-ωPBE-D3(BJ)": -425.9, "CCSD(T)": -439.8, "ωB97M-V in C-PCM": -412.2}, {"member": "Ga(OH)₂(H₂O)–SbH₂", "note": "The form of [OH][Ga]([OH])(<-[OH2])[O][SbH2] that is used has OH(Ga) and OH(Ga)(Sb) in place of the named form's O(Ga)(Sb) and OH₂(Ga), since none was found that is clearly lower by ωB97M-V.", "ωB97M-V": -344.0, "PBE0-D3(BJ)": -326.0, "r²SCAN-D4": -337.3, "LC-ωPBE-D3(BJ)": -346.4, "CCSD(T)": -354.1, "ωB97M-V in C-PCM": -327.0}, {"member": "In(OH)₂(H₂O)–SbH₂", "note": "The form of [OH][In]([OH])(<-[OH2])[O][SbH2] that is used has OH(In) and OH(In)(Sb) in place of the named form's O(In)(Sb) and OH₂(In), since none was found that is clearly lower by ωB97M-V.", "ωB97M-V": -285.9, "PBE0-D3(BJ)": -266.4, "r²SCAN-D4": -276.7, "LC-ωPBE-D3(BJ)": -292.6, "CCSD(T)": -299.5, "ωB97M-V in C-PCM": -270.0}], "agreement": {"margin": 4.0, "all methods": {"on_each_member's_sign": {"agree": 3, "disagree": 0}, "on_each_pair's_order": {"agree": 3, "disagree": 0}}, "PBE0-D3(BJ) against ωB97M-V": {"on_each_member's_sign": {"agree": 3, "disagree": 0}, "on_each_pair's_order": {"agree": 3, "disagree": 0}, "mean_difference": 20.0, "mean_absolute_difference_as_percent_of_the_mean_size": 5.6, "mean_absolute_difference_in_changes_between_members_as_percent_of_their_mean_size": 3.0}, "r²SCAN-D4 against ωB97M-V": {"on_each_member's_sign": {"agree": 3, "disagree": 0}, "on_each_pair's_order": {"agree": 3, "disagree": 0}, "mean_difference": 7.8, "mean_absolute_difference_as_percent_of_the_mean_size": 2.2, "mean_absolute_difference_in_changes_between_members_as_percent_of_their_mean_size": 1.7}, "LC-ωPBE-D3(BJ) against ωB97M-V": {"on_each_member's_sign": {"agree": 3, "disagree": 0}, "on_each_pair's_order": {"agree": 3, "disagree": 0}, "mean_difference": -0.667, "mean_absolute_difference_as_percent_of_the_mean_size": 1.5, "mean_absolute_difference_in_changes_between_members_as_percent_of_their_mean_size": 9.4}, "CCSD(T) against ωB97M-V": {"on_each_member's_sign": {"agree": 3, "disagree": 0}, "on_each_pair's_order": {"agree": 3, "disagree": 0}, "mean_difference": -10.2, "mean_absolute_difference_as_percent_of_the_mean_size": 2.9, "mean_absolute_difference_in_changes_between_members_as_percent_of_their_mean_size": 4.6}, "ωB97M-V in C-PCM against ωB97M-V": {"on_each_member's_sign": {"agree": 3, "disagree": 0}, "on_each_pair's_order": {"agree": 3, "disagree": 0}, "mean_difference": 17.9, "mean_absolute_difference_as_percent_of_the_mean_size": 5.1, "mean_absolute_difference_in_changes_between_members_as_percent_of_their_mean_size": 3.3}}}]}